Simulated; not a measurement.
{"formula": "MgHg3Te4", "space_group": "Pmn2_1", "property": "band gap under pressure", "method": {"name": "r²SCAN+rVV10, from cells of slightly less and more volume with the shape and atoms relaxed, at 0 K", "program": "dft", "known_error": "In our tests of r²SCAN on nine mostly stiff crystals without moments, the gap's dE/d ln V was on average 1.0 eV from the measured one and its dE/dP 7 meV per GPa, though a soft crystal's error per GPa can be many times that."}, "notes": ["The remaining notes are on the crystal's structure and ground state.", "The ground state's band edges weren't searched for again with spin–orbit coupling, so its gap with that may be too wide. The ground state's two gaps alone don't show whether spin–orbit coupling has inverted the bands.", "With spin–orbit coupling a gap in r²SCAN+rVV10 is usually too narrow, unless the bands are inverted, so it needn't be nearer the real one than the gap without."], "caution": "Some of these results are doubtful; see the notes after them.", "values": {"gap_slope_with_pressure_meV_per_GPa": 72.8, "gap_slope_with_log_volume_eV": -3.02, "least_direct_gap_slope_with_log_volume_eV": -3.02, "hydrostatic_bulk_modulus_GPa": 41.5}, "structure": {"cell": {"a": 9.175, "b": 7.948, "c": 7.549}, "sites": [["Mg", "2a", 0, 0.1667, 0], ["Hg", "2a", 0, 0.834, 0.5015], ["Hg", "4b", 0.2501, 0.6662, 0.0017], ["Te", "2a", 0, 0.1676, 0.3693], ["Te", "2a", 0, 0.8371, 0.8761], ["Te", "4b", 0.2475, 0.3315, 0.8764]], "relaxed_in": "r²SCAN+rVV10", "starting_structure": "a calculated one from the Alexandria database"}, "ground_state": {"method": "r²SCAN+rVV10", "program": "dft", "energy_above_hull_meV_per_atom": 18, "band_gap_eV": 0.45, "band_gap_with_spin_orbit_eV": 0.21, "magnetic_order": "none"}, "notes_on_the_results": {"notes": ["With 2% less and more volume (steps of 0.02 in ln V), and the shape and atoms relaxed, the pressure changes by +0.87 and −0.79 GPa, which is a bulk modulus of 41.5 GPa. Each 1% of volume changes a by 0.35%, b by 0.35% and c by 0.30%.", "The r²SCAN+rVV10 gap changes by +61 meV when squeezed and by −60 meV when stretched, so dE/d ln V is −3.02 eV and dE/dP is 72.8 meV per GPa.", "The gap stays direct, so the least direct gap has nearly the same slope.", "Spin–orbit coupling more than halves the gap in r²SCAN+rVV10, so these values, which leave it out, may be far off.", "The remaining notes are on the crystal's structure and ground state.", "In r²SCAN+rVV10, a gap as narrow as this crystal's is often half the real one, or less."]}, "run_times": {"this_property": ["r²SCAN+rVV10 relaxation in a fixed cell, 8 runs (16 atoms, 72 k-points): from 24 s (3 steps) to 54 s (5 steps) on 16 vCPUs (AMD EPYC), summing to 4.8 min.", "r²SCAN+rVV10 single point with band energies, 3 runs (16 atoms, 54 k-points, bands at 33 k-points): 19 to 21 s each on 16 vCPUs (AMD EPYC), summing to 60 s.", "Together these used 93 vCPU-minutes."]}}